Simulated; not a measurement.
{"formula": "RbLi6SbO6", "space_group": "R-3m", "property": "band gap under pressure", "method": {"name": "r²SCAN, from cells of slightly less and more volume with the shape and atoms relaxed, at 0 K", "program": "dft", "known_error": "In our tests of r²SCAN on nine mostly stiff crystals without moments, the gap's dE/d ln V was on average 1.0 eV from the measured one and its dE/dP 7 meV per GPa, though a soft crystal's error per GPa can be many times that."}, "notes": ["The slopes leave out spin–orbit coupling, which can change them.", "The remaining notes are on the crystal's structure and ground state.", "The gap in r²SCAN is typically 20 to 30% too narrow, by our tests."], "structure": {"cell": {"a": 8.273, "c": 7.205}, "sites": [["Rb", "3a", 0, 0, 0], ["Li", "18g", 0.343, 0, 0.5], ["Sb", "3b", 0, 0, 0.5], ["O", "18h", 0.1182, 0.8818, 0.6532]], "relaxed_in": "r²SCAN", "starting_structure": "a calculated one, made by putting other elements into a structure from the Materials Project or the Crystallography Open Database and relaxing it with the learned potential PET-OMat"}, "values": {"gap_slope_with_pressure_meV_per_GPa": 73.6, "gap_slope_with_log_volume_eV": -7.18, "least_direct_gap_slope_with_log_volume_eV": -7.18, "hydrostatic_bulk_modulus_GPa": 97.7}, "ground_state": {"method": "r²SCAN", "program": "dft", "energy_above_hull_meV_per_atom": 0, "band_gap_eV": 4.15, "band_gap_with_spin_orbit_eV": 4.16, "magnetic_order": "none"}, "notes_on_the_results": {"notes": ["With 2% less and more volume (steps of 0.02 in ln V), and the shape and atoms relaxed, the pressure changes by +2.04 and −1.87 GPa, which is a bulk modulus of 97.7 GPa. Each 1% of volume changes a by 0.35% and c by 0.31%.", "The r²SCAN gap changes by +146 meV when squeezed and by −142 meV when stretched, so dE/d ln V is −7.18 eV and dE/dP is 73.6 meV per GPa.", "The gap stays direct, so the least direct gap has nearly the same slope."]}, "run_times": {"this_property": ["r²SCAN relaxation in a fixed cell, 5 runs (14 atoms, 7×7×7 k-mesh): from 4 s (1 step) to 13 s (4 steps) on 16 vCPUs (Intel Xeon), summing to 37 s.", "r²SCAN single point with band energies, 3 runs (14 atoms, 80 k-points, bands at 24 k-points): 8 to 10 s each on 4 vCPUs (Intel Xeon), summing to 27 s.", "Together these used 12 vCPU-minutes."]}}